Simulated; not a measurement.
{"formula": "SrMn2V2O8", "space_group": "I4_1cd", "property": "altermagnetism and spin splitting", "method": {"name": "r²SCAN+U (U = 1.7 eV on Mn and 1 eV on V)", "program": "dft", "known_error": "Its classing of a given order agreed with a second analysis for all 137 antiferromagnets in our tests, and r²SCAN overstated the largest splitting by 40% in the one metal that we set against photoemission (Yang et al., arXiv:2405.12575)."}, "notes": ["A mean splitting is over a k-mesh with points where symmetry allows no splitting, which in our tests made it typically 5% too low, and can hide most of a small one.", "The remaining notes are on the crystal's structure and ground state.", "In our tests on oxides of divalent Mn or Ni, the gap in r²SCAN with a U was mostly too narrow, by up to 1.8 eV.", "r²SCAN+U can choose the wrong magnetic order, or give one to a crystal that really has none."], "values": {"is_altermagnet": true, "largest_spin_moment_within_a_sphere_μB": 4.11, "wave_type": "d", "mean_splitting_in_the_top_1_eV_of_filled_states_eV": 0.004, "mean_splitting_in_the_bottom_1_eV_of_empty_states_eV": 0.004, "largest_splitting_in_those_filled_states_eV": 0.031, "is_clearly_below_other_sorts_of_order": true, "best_other_order_less_best_altermagnet_meV_per_magnetic_atom": 0.9}, "structure": {"cell": {"a": 12.437, "c": 8.671}, "sites": [["Sr", "8a", 0, 0, 0], ["Mn", "16b", 0.1675, 0.17, 0.2961], ["V", "16b", 0.0785, 0.264, 0.9284], ["O", "16b", 0.0014, 0.1757, 0.3349], ["O", "16b", 0.0025, 0.3582, 0.5156], ["O", "16b", 0.1537, 0.1865, 0.0548], ["O", "16b", 0.1563, 0.3321, 0.794]], "relaxed_in": "r²SCAN+U (U = 1.7 eV on Mn and 1 eV on V)", "starting_structure": "a calculated one from the Materials Project"}, "ground_state": {"method": "r²SCAN+U", "program": "dft", "energy_above_hull_meV_per_atom": 0, "magnetic_order": "antiferromagnetic"}, "notes_on_the_results": {"notes": ["In the calculated order, spins are opposed in all of the Mn–Mn pairs at 2.96 Å. The real crystal's pattern can be another.", "It is an altermagnet, of d-wave type. No translation or inversion takes one spin's atoms to the other's, but a fourfold screw rotation does. So the two spins' bands are split, with a sign that changes across two surfaces through Γ. Of the orders that were searched, the best that isn't an altermagnet lies 11 meV per Mn higher. That compares the best order of each sort on the structure and k-points of the search's rougher runs, and so leaves out what each gains by relaxing. An order that alternates from cell to cell is no altermagnet. For each of the 3 distinct ways to double the cell, the one that is most like this order was also run, with no atom moved from this order's own relaxed structure. The lowest of those, which alternates across the (100) planes, lies 0.9 meV per Mn higher. The energy that is given for the best other order counts the lowest of the doubled cells too.", "The splittings leave out spin–orbit coupling, and are between each band and the same band of the other spin at its k-point. The largest splitting found in the top 1 eV of the filled states is 0.031 eV, between −0.07 and −0.04 eV from the valence top, at a point near k = (0.5, 0, 0.17). Bands are paired in order of energy, which understates a splitting where they cross. Here k is in the reciprocal axes of the conventional cell."]}, "run_times": {"this_property": ["r²SCAN+U single point, 4 runs (spin-polarised): from 53 s (52 atoms, 32 k-points) to 3.5 min (104 atoms, 16 k-points) on 16 vCPUs (AMD EPYC), summing to 7.6 min."]}}